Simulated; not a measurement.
{"formula": "Co3Sn2S2", "space_group": "R-3m", "property": "relaxed structure and ground state", "method": {"name": "OFR2", "program": "VASP 6.6.1", "in_general": "The crystal is relaxed with density functional theory in VASP, a plane-wave PAW code, using OFR2, a meta-GGA functional that takes the density's Laplacian in place of the orbitals' kinetic energy, with spin. DFT starts from a learned potential's guess (PET-MAD or PET-OMat) where that lies near the starting structure, and from the starting structure too where the guess goes far. A few collinear magnetic orders are tried wherever a moment survives, and the relaxation keeps the starting symmetry unless such an order lowers it. All this is at 0 K, for perfectly ordered crystals, without zero-point energy, spin–orbit coupling, a Hubbard U or long-range dispersion forces. VASP gives the energies, forces and stresses, and our own optimiser moves the atoms and the cell, with the stress corrected for the finite cutoff. In our tests 14 of 17 magnets with up to four atoms gave a result, for 4 to 38 core-hours each, and most larger ones hadn't after three hours on 16 CPUs. Its stress missed its energy's slope by enough to move the volumes of elemental H, Mn and Fe by 4 to 5%, and its forces on Zr were noisy by up to 0.08 eV/Å. Two elements that it doesn't take here converged in it to energies that seem too low by over 0.1 eV per atom, and a compound could do the same.", "caveats": ["The ground state's runs didn't search the filling of the open d or f shell, so a state of lower energy, perhaps with a gap, may have been missed.", "In our tests this functional took one or more elements, which it isn't run on, to energies that seem too low by over 0.1 eV per atom. A compound could do the same."]}, "structure": {"cell": {"a": 5.326, "c": 12.973}, "sites": [["Co", "9d", 0.5, 0, 0.5], ["Sn", "3a", 0, 0, 0], ["Sn", "3b", 0, 0, 0.5], ["S", "6c", 0, 0, 0.2817]], "relaxed_in": "OFR2", "starting_structure": "a measured one from the Crystallography Open Database", "before_relaxation": {"space_group": "R-3m", "cell": {"a": 5.357, "c": 13.127}, "sites": [["Co", "9d", 0.5, 0, 0.5], ["Sn", "3a", 0, 0, 0], ["Sn", "3b", 0, 0, 0.5], ["S", "6c", 0, 0, 0.283]]}}, "values": {"volume_Å3_per_atom": 15.18, "density_g_per_cm3": 7.48, "formation_energy_eV_per_atom": -0.377, "band_gap_eV": 0.0, "magnetic_order": "ferromagnetic", "net_spin_moment_μB_per_formula_unit": 1.0, "largest_atomic_spin_moment_μB": 0.38}, "measured": ["Measured at an unlisted temperature: a = 5.357 Å and c = 13.127 Å (Solid State Sciences 11, 513, 2009; COD 1528948). The relaxed volume is 2.3% smaller. In the measured cell, the relaxed fractional coordinates put every atom within 0.02 Å of its measured place."], "notes_on_the_results": {"notes": ["Relaxed Co₃Sn₂S₂: space group R-3m, 7 atoms in the primitive cell, 15.18 Å³ per atom, 7.48 g/cm³", "Neighbours: Co has 2 S at 2.14 Å (180° apart), 4 Sn (2 at 2.65 and 2 at 2.66 Å) and 4 Co at 2.66 Å. Sn1 has 6 Co at 2.65 Å and 6 S at 3.15 Å [2 more S at 3.65 Å]. Sn2 has 6 Co at 2.66 Å and 2 S at 2.83 Å. S has 3 Co at 2.14 Å and 4 Sn (1 at 2.83 and 3 at 3.15 Å). The shortest Sn–Sn distance is 3.76 Å.", "Formation energy: −0.377 eV per atom, from ferromagnetic hcp Co (space group P6_3/mmc), grey Sn (space group Fd-3m) and orthorhombic S₈ (space group Fddd).", "Magnetism: ferromagnetic, with a net moment of 1.00 μB per formula unit (μ₀M = 0.110 T). The moments within atomic spheres, whose radii are about 0.4 of each atom's shortest bond and so grow with it, are Co 0.38 μB.", "This is the lowest state found from eight collinear starts. On the structure relaxed from parallel spins, rougher runs with fewer k-points give the states these energies in meV per Co, by the share of Co–Co pairs that are opposed: parallel, 0; all at 4.59 Å and none at 4.61 Å, +11.6; none at 4.59 Å and all at 4.61 Å (0.4 μB on only 2/3 of the Co), +20; half at 4.59 Å and all at 4.61 Å (0.4 μB on only 2/3 of the Co), +21. With each relaxed and with the full k-points, the best other state lies 11.5 meV per Co higher. The list leaves out the state without moments, which lies at +31.", "Band gap (OFR2): none, as the valence and conduction bands overlap, by at least 0.16 eV. The density of states at the Fermi level, averaged over about 0.1 eV, is 0.28 per eV per atom. Its spin polarisation is 100%, in favour of the majority spin. It is a half-metal: the minority spin has a gap of 0.52 eV, with the Fermi level 0.30 eV above the gap's lower edge."]}, "run_times": {"this_calculation": ["VASP, OFR2 single point, 4 runs (7 atoms, light settings): from 1.7 min (6×6×6 k-mesh) to 8.1 min (400 k-points, spin-polarised) on 4 vCPUs (AMD EPYC), summing to 16 min.", "VASP, OFR2 single point, 9 runs (spin-polarised): from 3.8 min (7 atoms, 6×6×6 k-mesh, light settings) to 29 min (14 atoms, 256 k-points) on 16 vCPUs, summing to 1.9 h.", "The learned potential PET-OMat, finite-difference Hessian to precondition DFT's relaxation, 2 runs: 10 s (7 atoms) and 16 s (14 atoms) on 4 vCPUs (AMD EPYC).", "VASP, OFR2 relaxation, 2 runs (spin-polarised): 37 min (14 atoms, 108 k-points, 3 steps) and 52 min (7 atoms, 6×6×6 k-mesh, 4 steps) on 16 vCPUs.", "VASP, OFR2 single point with band energies (7 atoms, 8×8×8 k-mesh, bands at 525 k-points, spin-polarised): 16 min on 16 vCPUs (Intel Xeon).", "Together these used 60 vCPU-hours."]}}